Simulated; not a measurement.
{"series": "H2* + Cl* → HCl* + H* on Al₃Sc(111)", "what_changes": "the layer that covers the face", "about": "These values are gathered from the members' own records, and the series may have further members that aren't given here. A pair of members is compared in the methods that have both. The methods disagree on it if two put it in opposite orders, each by more than any stated margin, and it's otherwise too close to tell if one is within that margin. Signs are counted likewise. A percentage is null where the mean size is within the margin. Agreement between methods doesn't show that they're right.", "quantities": [{"quantity": "the top above the reactants, in eV", "methods_and_checks": ["Plane-wave PAW DFT. rev-vdW-DF2 made the structures and vibrations, from starts that learned potentials proposed, and r²SCAN+rVV10, optB88-vdW and RPBE are single points on those structures. optB88-vdW is close kin to rev-vdW-DF2, so their agreement shows little. RPBE has no dispersion, so it binds large fragments too weakly, to the slab and to each other. A star marks what is adsorbed. Energies are electronic, with no zero-point energy unless they say so. PET-MAD ran with D3 dispersion. A covered cell keeps its whole layer, and no barrier to getting through that is counted. Against 15 barriers of small molecules on Ru, Rh, Ir and NiAl, derived from measurements (three are those of functionals that match molecular beams, one of them RPBE), the mean absolute error was 0.41 eV (46% of the mean size) in rev-vdW-DF2, 0.50 (55%) in r²SCAN+rVV10, 0.35 (39%) in optB88-vdW and 0.16 (18%) in RPBE. On average rev-vdW-DF2 put the 7 from the gas 0.56 eV (77%) too low, the 5 splittings on the surface 0.29 eV (31%) too low and the 3 recombinations 0.28 eV (22%) too high. In rev-vdW-DF2, 29 differences between them of over 0.2 eV (0.87 on average) were 58% off, and 86% had the right sign. So rev-vdW-DF2 missed our pass mark (0.2 eV and 25%, with differences under 50% off and 85% right in sign). RPBE met it. Trends between faces are barely tested. No measured case had a halogen, a precursor or a large ligand, or was on Mo or a silicide. That check is of clean faces. Among spectators only two values were checked, water's binding among O on Ru and CO's barrier to burning among O on Rh (with 0.44 of a layer, against the measured 0.5), and the mean absolute error was 0.18 eV (20% of the mean size) in rev-vdW-DF2, 0.33 (37%) in r²SCAN+rVV10, 0.18 (21%) in optB88-vdW and 0.27 (30%) in RPBE. These are too few for a pass."], "members": [{"member": "none", "rev-vdW-DF2": 1.35, "r²SCAN+rVV10": 1.35, "optB88-vdW": 1.4, "RPBE": 1.26}, {"member": "Cl*, 10 in the cell, or 8.6 a nm²", "note": "Its own record lists doubts.", "rev-vdW-DF2": 1.35, "r²SCAN+rVV10": 1.36, "optB88-vdW": 1.4, "RPBE": 1.43}], "agreement": {"margin": 0.05, "all methods but RPBE": {"on_each_member's_sign": {"agree": 2, "disagree": 0}, "on_each_pair's_order": {"agree": 0, "disagree": 0, "too_close_to_tell": 1}}, "all methods": {"on_each_member's_sign": {"agree": 2, "disagree": 0}, "on_each_pair's_order": {"agree": 0, "disagree": 0, "too_close_to_tell": 1}}, "r²SCAN+rVV10 against rev-vdW-DF2": {"on_each_member's_sign": {"agree": 2, "disagree": 0}, "on_each_pair's_order": {"agree": 0, "disagree": 0, "too_close_to_tell": 1}, "mean_difference": 0.005, "mean_absolute_difference_as_percent_of_the_mean_size": 0.4, "mean_absolute_difference_in_changes_between_members_as_percent_of_their_mean_size": null}, "optB88-vdW against rev-vdW-DF2": {"on_each_member's_sign": {"agree": 2, "disagree": 0}, "on_each_pair's_order": {"agree": 0, "disagree": 0, "too_close_to_tell": 1}, "mean_difference": 0.05, "mean_absolute_difference_as_percent_of_the_mean_size": 3.7, "mean_absolute_difference_in_changes_between_members_as_percent_of_their_mean_size": null}, "RPBE against rev-vdW-DF2": {"on_each_member's_sign": {"agree": 2, "disagree": 0}, "on_each_pair's_order": {"agree": 0, "disagree": 0, "too_close_to_tell": 1}, "mean_difference": -0.005, "mean_absolute_difference_as_percent_of_the_mean_size": 6.3, "mean_absolute_difference_in_changes_between_members_as_percent_of_their_mean_size": null}}}]}